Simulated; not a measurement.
{"material": "amorphous Hf₅₃Mg₄₇ oxide", "nominal_atomic_percent": {"Hf": 20.95, "Mg": 18.58, "O": 60.47}, "how_its_cells_were_made": "The learned potential PET-MAD-S 1.6 cooled 6 melts of about 100 atoms (starting temperature 3900 to 4500 K) at 88 to 890 K/ps, with its pressure corrected to DFT's, to 45% of their starting temperature, and then to 300 K in a few ps. VASP, in r²SCAN+rVV10 without spin, then relaxed each glass's atoms and volume at 0 K. Springs kept the hot anions from pairing. So fast a quench leaves more disorder than a real glass has, and the composition may really crystallise or unmix.", "cell": "Number 3 of 6. One cell's values scatter about the glass's.", "atoms_in_the_cell": {"Hf": 21, "Mg": 19, "O": 61}, "structure": {"method": "A learned potential's quench, last relaxed in r²SCAN+rVV10 by our DFT code.", "cubic_cell_side_angstrom": 10.649, "positions_angstrom": {"Hf": [[4.23, 1.17, 4.37], [2.85, 3.14, 9.53], [10.48, 0.52, 4.73], [6.37, 4.77, 4.76], [9.35, 6.31, 6.48], [2.14, 8.89, 4.43], [0.92, 3.69, 3.93], [8.59, 6.85, 0.59], [3.78, 8.42, 1.4], [3.91, 3.71, 2.38], [5.57, 5.29, 10.03], [0.51, 8.52, 1.54], [1.63, 8.42, 7.54], [7.41, 1.36, 4.43], [4.49, 0.19, 7.32], [9.07, 3.54, 9.3], [6.63, 9.87, 9.84], [1.75, 0.84, 2.01], [6.44, 7.38, 6.83], [3.71, 3.87, 6.38], [10.17, 0.59, 9.7]], "Mg": [[2.64, 6.08, 10.49], [9.0, 0.92, 1.84], [5.21, 9.09, 4.01], [9.41, 8.47, 8.84], [0.44, 4.55, 0.97], [10.13, 6.44, 3.66], [5.38, 0.21, 1.69], [9.38, 3.21, 6.33], [6.08, 6.66, 2.43], [8.23, 8.59, 3.91], [3.43, 6.26, 4.54], [6.23, 2.76, 8.42], [1.53, 1.85, 7.18], [1.03, 5.42, 8.25], [2.71, 10.52, 9.82], [6.91, 2.38, 0.84], [7.67, 0.75, 7.38], [8.54, 3.99, 3.11], [4.29, 7.87, 8.9]], "O": [[9.18, 7.71, 2.29], [3.11, 1.32, 8.54], [8.74, 10.55, 3.62], [2.16, 9.7, 0.89], [9.44, 7.6, 5.03], [8.55, 10.4, 8.87], [9.4, 5.09, 10.62], [6.53, 8.08, 4.94], [2.52, 4.53, 4.9], [8.04, 2.67, 7.79], [5.73, 9.08, 7.87], [1.05, 10.0, 5.93], [10.29, 4.91, 5.15], [0.88, 10.09, 3.28], [5.06, 3.11, 4.5], [10.48, 10.57, 0.97], [3.43, 1.83, 6.16], [8.2, 7.75, 7.47], [3.26, 9.43, 8.2], [6.07, 1.01, 6.06], [7.79, 2.3, 2.59], [10.23, 4.71, 2.66], [1.0, 7.61, 3.39], [7.43, 5.6, 6.29], [0.07, 2.14, 8.59], [0.04, 7.2, 7.75], [10.26, 7.79, 10.55], [6.79, 5.92, 0.79], [5.98, 0.86, 8.66], [3.96, 4.33, 0.26], [8.87, 0.95, 5.88], [1.99, 4.24, 2.17], [5.92, 0.31, 3.58], [0.49, 2.3, 5.54], [3.94, 10.02, 5.39], [7.66, 8.19, 10.11], [3.67, 7.92, 3.48], [2.14, 3.79, 7.62], [1.46, 4.57, 9.99], [5.73, 8.58, 2.13], [4.82, 5.59, 5.9], [4.41, 6.99, 0.08], [7.12, 0.38, 0.71], [5.03, 2.24, 1.63], [2.36, 7.54, 5.87], [6.94, 3.7, 9.97], [7.84, 3.32, 4.94], [4.8, 5.35, 3.15], [2.49, 6.89, 8.65], [2.71, 2.18, 3.38], [2.09, 1.75, 0.25], [0.69, 9.84, 8.84], [4.65, 9.8, 10.61], [3.53, 10.52, 2.77], [2.04, 7.26, 1.16], [4.6, 3.76, 8.36], [9.86, 4.65, 7.78], [5.61, 6.43, 8.45], [0.11, 1.87, 3.02], [7.48, 5.61, 3.39], [9.17, 2.13, 0.11]]}}, "density": {"method": "The volume that VASP's r²SCAN+rVV10 gave after the learned potential's quench.", "known_error": "It was 4% from the measured density (root mean square) in 45 oxide glasses and dense films.", "g_per_cm3": 7.13}, "thermal_conductivity": {"method": "Calculated by the harmonic theory of Allen and Feldman, in r²SCAN+rVV10 without spin, by our plane-wave PAW DFT code. That relaxed the cell's atoms again at its volume, to 0.003 eV/Å, and found its force constants by perturbation theory, at 500 eV and Γ. They were interpolated to 4×4×4 wavevectors, with the long-ranged forces of the Born charges. A mode's diffusivity sums its couplings to the others by the heat flux, and we gave that sum's delta function a Gaussian's standard deviation of 1.2 meV, which is four spacings of the lower half of the modes. The modes have Bose–Einstein statistics, and the structure is frozen at every temperature. Anharmonicity, the long free paths of sound waves, any electrons' heat and a film's interfaces are left out.", "known_error": "It usually reads low, and it failed its check on films. For about 55 bulk oxide glasses at room temperature, it gave a median 0.8 of the measured value, and 0.65 to 1.1 for eight in ten. About a quarter of those were measured as diffusivities, which we multiplied by our own heat capacities. For 19 oxide and nitride films the median was 0.8 too, but that range was 0.5 to 1.6, and it predicted the changes between one laboratory's films no better than assuming none. In–Zn and In–Ga–Zn oxides read 0.45 to 0.75, and no oxide of Hf or Zr could be checked. Other temperatures are nearly unchecked, and the cold values can be much lower still, as Si₃N₄'s was at 100 K.", "at_300_k_w_per_m_k": 0.874, "along_x_y_and_z_at_300_k_w_per_m_k": [0.911, 0.826, 0.886], "by_temperature_w_per_m_k": {"100 K": 0.407, "150 K": 0.582, "200 K": 0.714, "250 K": 0.808, "300 K": 0.874, "400 K": 0.956, "500 K": 1.0, "600 K": 1.03}}, "dielectric_response": {"method": "Perturbation theory in r²SCAN+rVV10 by our DFT code, on a shifted 2×2×2 mesh, with the ions' part from the harmonic modes at Γ. One soft mode can dominate that part in a cell.", "known_error": "These weren't themselves checked against measurements. In 356 oxide cells both constants were a median 2% above those of a method in VASP, whose static constant erred by about 25% against measured oxides. That one was 1.6 to 1.8 times too high for five of nine films with much La or Zr, and only 0.4 to 0.6 of the four highest measured constants, those of Nb₂O₅, SrTa₂O₆, LaLuO₃ and a bismuth borate.", "electronic_dielectric_constant": 3.78, "static_dielectric_constant": 16.7, "mean_born_charges_e": {"Hf": 4.69, "Mg": 2.09, "O": -2.27}}, "notes_on_the_results": {"remarks": ["2 of the 6 melts showed Bragg peaks at first, and ended amorphous only when cooled again, faster."]}, "run_times": ["r²SCAN+rVV10 relaxation, perturbation theory with a field and Allen–Feldman sums in our DFT code (101 atoms): 771 s on 16 vCPUs (AMD EPYC)."]}